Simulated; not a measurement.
{"title": "A matched pair for the selective deposition of Mo: MoO₂Cl₂, with no inhibitor, on TiN(100) and on HfO₂", "precursor": "MoO₂Cl₂ [dichlorodioxomolybdenum]", "co-reactant": "H₂ [hydrogen]", "series": ["Selective deposition: MoO₂Cl₂ [dichlorodioxomolybdenum], with no inhibitor, on two surfaces. The first is each member in turn, and the second is amorphous HfO₂ with 6.7 OH per nm²", "Selective deposition: each precursor, with no inhibitor, on two surfaces. The first is bare TiN(100), and the second is amorphous HfO₂ with 6.7 OH per nm²"], "method": "Plane-wave PAW DFT, on periodic slabs. Learned potentials quenched any glass and proposed the poses and paths, and r²SCAN+rVV10 refined the lowest, so it gives the structures, bond lengths and charges. The other functionals' energies are single points on those structures, with hybrids only where the slab has a gap. A lower pose or path may exist, and only a few sorts of first reaction were searched.", "known_errors": "Such calculations failed our test of whether they predict a measured selectivity. A kinetic rule, which we fixed beforehand, turned their energies into a call of growth on one surface, on the other, or with no selectivity. It was right for 22 of 50 published cases (44%), where always saying “no selectivity” is right for 25. Of the 25 selective cases it got 6 and had 3 backwards, and it called 9 of the other 25 selective. Where all the functionals agreed it was right for 19 of 38. On 24 further cases it got 11, as does that same guess. This tests the slabs, the energies and that rule together, and says nothing of any one energy's accuracy. The simpler comparisons of rates that are given here weren't tested themselves, and neither they nor the methods' agreement should be read as a forecast of whether or where a film grows. Each surface is one small, ideal patch, which is taken to stay as it is. A rate is that of the most reactive site that was found, however scarce, so a face with few such sites can seem as reactive as one with many. Steps, grain boundaries, dirt, later reactions, the precursor's decomposition in the gas and the growth of nuclei are left out, so a ratio of first steps' rates isn't a film's selectivity. This method's transition states missed our check against measurements: r²SCAN+rVV10 put 18 of 19, mostly of small molecules on silicon and metals, lower against the gas than experiments do, and was off by 0.38 eV on average (76% of their mean size, or 3.7 decades in a rate at 250 °C), and rev-vdW-DF2 by 0.30 eV (59%). A second check judged r²SCAN+rVV10's mean errors by pass marks that we fixed beforehand. Its measurements are mostly of small molecules, and its desorptions mostly of weakly bound ones, near 200 K. The 55 free-energy barriers to desorption from metals were 22% off, mostly too high, which passes, but is no better than guessing one value for all (rev-vdW-DF2 was 30% off, mostly too low, and misses). Without Au and Ag r²SCAN+rVV10's error is 32%, which would miss. The 31 on bare oxides and graphite were 18% off, which passes (rev-vdW-DF2 was 29% off, and misses). The 20 prefactors of desorption were 1.5 decades off, mostly too high, which only just passes, but is no better than guessing one value for all. The 16 free-energy barriers to a first reaction on metals were 26% off, mostly too low, which misses (rev-vdW-DF2 was 26% off, mostly too low, and misses). The 14 free-energy barriers to a layer's decomposition on metals were 51% off, mostly too high, which misses, and is no better than guessing one value for all (rev-vdW-DF2 was 50% off, and misses). The worst was four times too high, in a perfect layer that left its fragments no free site, and 3 more layers gave no value. The 10 chances that a precursor reacts at a collision were 4.2 decades off, too high in 8, which misses, and is no better than guessing one value for all (rev-vdW-DF2 was 4.0 decades off, too high in 8, and misses). About half of those references are our estimates from the dose that saturates a face, whereas the calculation is for its best site. The 12 chances that H₂ or CH₄ reacts at a collision with a metal were 1.6 decades off, too high in 12, which passes (rev-vdW-DF2 was 1.0 decades off, too high in 10, and passes). The 43 full layers' densities were 27% off, which misses. On metals the outcome was right for 42 of 43 molecules that react on heating, and 18 of 27 that leave whole, which misses. Another 5 of its slowest cases hadn't ended. No rate was checked for a precursor of Mo, Ru or Hf, on a native oxide, or for any precursor on a layer. ", "definitions": "Energies are electronic ones, in eV, with no zero-point term. A binding energy, a top and a reaction energy count from the surface and the molecule apart, and are negative where they lie lower. A reaction's top is its highest saddle, or what stands in for one, and its products may lie higher still. Its barrier is that top above the whole molecule's bound state, as it's given. No barrier was searched between that state and the gas or a path's start, so the desorption barrier is taken as the binding's size. A reaction's values are those of the site where its path was followed, and its product may lie lower at another. A table of the fastest reaction's rates takes each method's own fastest at each temperature. A star marks what is bound to the surface, and ·H a molecule or ligand that has taken up a hydrogen.", "rates": {"about": "Rates are by transition-state theory, from each named method's energies on r²SCAN+rVV10's structures, with a value for each temperature. The spread is the range of the methods' logarithms. rev-vdW-DF2 and optB88-vdW are close kin, so their agreement shows little. Gases are ideal, with their translation, rigid rotation, symmetry number and spin. Calculated vibrations are r²SCAN+rVV10's harmonic ones, of the whole molecule and of the surface's light atoms that it engages. A small imaginary one counts as real, and any under 50 cm⁻¹ is raised to that. Estimated vibrations come from a rule of ours, which turns a gas's rigid motions into soft vibrations and is fitted to calculated ones, so their prefactors are only typical ones. On 919 calculated states, most of them outside that fit, it misses the free energy's thermal part by 12% on average (about 13-fold in a rate at 280 °C), and by far more with bulky ligands, so it's shifted to match a like calculated state where there is one. Where H₂ meets a precursor's fragment, the estimate for a top or an added product is instead the median of the like calculated ones, which misses those by 7% on average. Every site is taken to cover 0.2 nm², to match the calculated one, to ignore its neighbours and to trap each molecule that strikes it while it's empty. Desorption follows from that by detailed balance. “At once” marks a constant over kT/h, about 10¹³ s⁻¹, where this theory fails and no spread is given. A reaction's rate is how fast an unreacted site is converted for good, if that were its only reaction. A product can fall back until its by-product leaves, or until a further step uses it up, which is assumed to take a second. Only the time that a site spends unreacted is counted, so a rate can exceed that step's. An H atom that splits off an arriving molecule on a metal is assumed not to return. The rate includes the wait for a molecule, so it can't exceed the collisions, and methods that all reach that limit may still differ on the barrier. Tunnelling, other conformers and a weakly bound molecule's free gliding are left out, so the spread isn't the whole error. These are single steps on an ideal face, and not rates of growth.", "celsius": [250, 400, 550], "pressures_Pa": {"precursor": 10, "co-reactant": 100}}, "surfaces": {"TiN(100)": {"is": "bare TiN(100)", "work_function_eV": {"r²SCAN+rVV10": 2.79}}, "HfO₂": {"is": "amorphous HfO₂ with 6.7 OH per nm²", "note": "This is one patch of 1.2 nm² of one glass, whose sites differ from each other and from other patches'.", "slab's_band_edges_from_the_vacuum_eV": {"r²SCAN+rVV10": {"highest_filled": -5.69, "lowest_empty": -1.4}, "HSE06-D3(BJ)": {"highest_filled": -6.39, "lowest_empty": -1.07}}}}, "precursor_on_the_clean_surfaces": {"TiN(100)": {"cell": "1.16 nm², 104 atoms before the gas, 3×3 k-points and 540 eV", "whole_molecule": {"held_by": "2 bonds between its O and the face's Ti, 1 bond between its Mo and the face's N and 2 bonds between its Cl and the face's Ti", "shortest_distances_Å": {"its O to the face's Ti": 1.91, "its Mo to the face's N": 2.03, "its Cl to the face's Ti": 2.45}, "its_most_stretched_bond": "Mo–Cl, by 13%", "bader_charge_of_the_bound_molecule_e": -1.6, "binding_energy_eV": {"r²SCAN+rVV10": -4.87, "rev-vdW-DF2": -4.16, "optB88-vdW": -4.36, "spread": "0.71 eV (15%)"}, "vibrations": "calculated", "desorption": {"log10_prefactor_per_second_at_400_C": 18.5, "log10_rate_constant_per_second": {"r²SCAN+rVV10": [-27.1, -16.9, -10.5], "rev-vdW-DF2": [-20.3, -11.6, -6.1], "optB88-vdW": [-22.2, -13.1, -7.4], "spread": [6.8, 5.3, 4.4]}}}, "fastest_reaction_by_r²SCAN+rVV10_at_400_C": {"equation": "MoO₂Cl₂ → MoO₂Cl* + Cl*", "doubts": ["Some of these results are doubtful; see the notes after them."], "sort": "scission of its Mo–Cl bond", "lengths_at_its_top_Å": {"Mo–Cl, parting": 4.0}, "bader_charge_of_the_gas's_atoms_at_its_end_e": -1.69, "barrier_eV": {"r²SCAN+rVV10": 0.91, "rev-vdW-DF2": 0.9, "optB88-vdW": 0.88, "spread": "0.03 eV (3%)"}, "reaction_energy_eV": {"r²SCAN+rVV10": -4.26, "rev-vdW-DF2": -3.53, "optB88-vdW": -3.77, "spread": "0.73 eV (17%)"}, "vibrations": "calculated", "log10_prefactor_per_second_at_400_C": 12.6, "notes_on_the_results": {"doubts": ["By r²SCAN+rVV10 at 400 °C its product mostly falls back, so its rate rests on the assumed further step, and would be higher if that is quicker."]}}, "log10_rate_of_the_fastest_reaction_per_site_per_second": {"r²SCAN+rVV10": [-5.3, -4.0, -3.2], "rev-vdW-DF2": [-5.5, -4.2, -3.3], "optB88-vdW": [-5.2, -3.9, -3.1], "spread": [0.3, 0.3, 0.2]}}, "HfO₂": {"cell": "1.19 nm², 105 atoms before the gas, 1×1 k-points and 540 eV", "doubts": ["Some of these results are doubtful; see the notes after them."], "whole_molecule": {"held_by": "2 bonds between its Mo and the face's O, 1 bond between its O and the face's Hf, 1 hydrogen bond between its Cl and the face's H and 1 hydrogen bond between its O and the face's H", "shortest_distances_Å": {"its Mo to the face's O": 2.07, "its O to the face's Hf": 2.21, "its Cl to the face's H": 2.14}, "its_most_stretched_bond": "Mo–Cl, by 9%", "bader_charge_of_the_bound_molecule_e": -0.22, "binding_energy_eV": {"r²SCAN+rVV10": -1.92, "rev-vdW-DF2": -1.5, "optB88-vdW": -1.7, "HSE06-D3(BJ)": -1.88, "ωB97M-V": -1.86, "spread": "0.42 eV (22%)"}, "vibrations": "calculated", "desorption": {"log10_prefactor_per_second_at_400_C": 18.1, "log10_rate_constant_per_second": {"r²SCAN+rVV10": [0.8, 4.7, 7.1], "rev-vdW-DF2": [4.8, 7.8, 9.7], "optB88-vdW": [3.0, 6.4, 8.5], "HSE06-D3(BJ)": [1.3, 5.0, 7.4], "ωB97M-V": [1.4, 5.1, 7.5], "spread": [4.0, 3.1, 2.6]}}}, "fastest_reaction_by_r²SCAN+rVV10_at_400_C": {"equation": "O–H* + MoO₂Cl₂ → O–MoO₂Cl* + HCl", "doubts": ["Some of these results are doubtful; see the notes after them."], "sort": "exchange of its Cl with the face's O–H", "lengths_at_its_top_Å": {"O–H, parting": 1.37, "H–Cl, forming": 1.44, "Mo–O, forming": 1.89}, "barrier_eV": {"r²SCAN+rVV10": 0.59, "rev-vdW-DF2": 0.48, "optB88-vdW": 0.54, "HSE06-D3(BJ)": 0.46, "ωB97M-V": 0.71, "spread": "0.25 eV (42%)"}, "reaction_energy_with_the_by_product_in_the_gas_eV": {"r²SCAN+rVV10": -1.02, "rev-vdW-DF2": -0.77, "optB88-vdW": -0.89, "HSE06-D3(BJ)": -1.1, "ωB97M-V": -1.01, "spread": "0.33 eV (32%)"}, "the_same_with_the_product_settled_to_a_lower_form_which_the_rates_do_not_use_eV": {"r²SCAN+rVV10": -1.22, "rev-vdW-DF2": -0.93, "optB88-vdW": -1.05, "HSE06-D3(BJ)": -1.31, "ωB97M-V": -1.21, "spread": "0.38 eV (31%)"}, "desorption_barrier_of_the_by_product_eV": {"r²SCAN+rVV10": 0.36, "rev-vdW-DF2": 0.33, "optB88-vdW": 0.36, "HSE06-D3(BJ)": 0.38, "ωB97M-V": 0.28, "spread": "0.10 eV (28%)"}, "vibrations": "calculated", "log10_prefactor_per_second_at_400_C": 12.4, "notes_on_the_results": {"doubts": ["An approximate top stands in for its transition state, so its rate is rough.", "Its top is a saddle that a separate search of ours found, and wasn't converged again here."]}}, "log10_rate_of_the_fastest_reaction_per_site_per_second": {"r²SCAN+rVV10": [4.2, 4.2, 4.1], "rev-vdW-DF2": [4.2, 4.2, 4.0], "optB88-vdW": [4.2, 4.2, 4.1], "HSE06-D3(BJ)": [4.2, 4.2, 4.1], "ωB97M-V": [4.2, 4.2, 4.1], "spread": [0.0, 0.0, 0.1]}, "other_reactions": [{"equation": "MoO₂Cl₂ → MoO₂Cl* + Cl*", "doubts": ["Some of these results are doubtful; see the notes after them."], "r²SCAN+rVV10": {"reaction_energy_eV": -1.87}, "notes_on_the_results": {"doubts": ["At 400 °C its product mostly falls back.", "One of its bonds parts where no saddle was located, so its saddle is that of another stage.", "Its saddle is very loose, or another motion's."]}}, {"equation": "O–H* + MoO₂Cl₂ → O–MoOCl₂(OH)*", "doubts": ["Some of these results are doubtful; see the notes after them."], "r²SCAN+rVV10": {"reaction_energy_eV": -1.96}, "notes_on_the_results": {"doubts": ["At 400 °C its product mostly falls back.", "Its reaction energy is that of a lower form of the product, to which no way was calculated."]}}], "notes_on_the_results": {"doubts": ["D3's coefficients for Mo switch near these structures, by a step of about 0.09 eV for each such atom, so HSE06-D3(BJ)'s values are less sure."]}}}, "co_reactant_on_the_clean_surface": {"TiN(100)": {"cell": "1.16 nm², 104 atoms before the gas, 3×3 k-points and 510 eV", "whole_molecule": {"held_by": "no bond or hydrogen bond, going by distances", "shortest_distances_Å": {"its H to the face's Ti": 2.24}, "bader_charge_of_the_bound_molecule_e": -0.02, "binding_energy_eV": {"r²SCAN+rVV10": -0.18, "rev-vdW-DF2": -0.12, "optB88-vdW": -0.13, "spread": "0.06 eV (33%)"}, "vibrations": "calculated", "desorption": {"log10_rate_constant_per_second": {"r²SCAN+rVV10": ["at once", "at once", "at once"], "rev-vdW-DF2": ["at once", "at once", "at once"], "optB88-vdW": ["at once", "at once", "at once"]}}}, "fastest_reaction_by_r²SCAN+rVV10_at_400_C": {"equation": "H₂ → H* + H*, on the face's metal atoms", "doubts": ["Some of these results are doubtful; see the notes after them."], "sort": "scission of its H–H bond on the face's metal atoms", "lengths_at_its_top_Å": {"H–H, parting": 1.4}, "bader_charge_of_the_gas's_atoms_at_its_end_e": -1.01, "barrier_eV": {"r²SCAN+rVV10": 1.18, "rev-vdW-DF2": 1.27, "optB88-vdW": 1.26, "spread": "0.09 eV (8%)"}, "top_eV": {"r²SCAN+rVV10": 1.01, "rev-vdW-DF2": 1.16, "optB88-vdW": 1.13, "spread": "0.15 eV (15%)"}, "reaction_energy_eV": {"r²SCAN+rVV10": 0.34, "rev-vdW-DF2": 0.64, "optB88-vdW": 0.52, "spread": "0.30 eV (88%)"}, "vibrations": "calculated", "log10_prefactor_per_second_at_400_C": 12.2, "notes_on_the_results": {"doubts": ["By r²SCAN+rVV10 at 400 °C its H could return within a second, so its rate holds only if that H is carried off."]}}, "log10_rate_of_the_fastest_reaction_per_site_per_second": {"r²SCAN+rVV10": [-5.1, -3.0, -1.7], "rev-vdW-DF2": [-6.6, -4.2, -2.6], "optB88-vdW": [-6.3, -4.0, -2.5], "spread": [1.5, 1.2, 0.9]}, "other_reactions": [{"equation": "H₂ → H* + H*, with one H going to the face's N", "r²SCAN+rVV10": {"top_eV": 0.68, "reaction_energy_eV": 0.59}, "notes_on_the_results": {"doubts": ["At 400 °C its product mostly falls back."]}}]}}, "co_reactant_on_what_the_precursor_leaves_at_250_C": {"HfO₂": {"the_fragment": "It's the product of O–H* + MoO₂Cl₂ → O–MoO₂Cl* + HCl. The fragment is taken as given. By r²SCAN+rVV10 at 250 °C and 10 Pa it forms at 10^4.2 s⁻¹ for each site. That first reaction has doubts of its own. An atom that is called the face's may be the fragment's.", "cell": "1.19 nm², 108 atoms before the gas, 1×1 k-points and 540 eV", "doubts": ["Some of these results are doubtful; see the notes after them."], "whole_molecule": {"held_by": "no bond or hydrogen bond, going by distances", "shortest_distances_Å": {"its H to the face's Hf": 3.26}, "bader_charge_of_the_bound_molecule_e": 0.0, "binding_energy_eV": {"r²SCAN+rVV10": -0.11, "rev-vdW-DF2": -0.09, "optB88-vdW": -0.12, "HSE06-D3(BJ)": -0.13, "ωB97M-V": -0.13, "spread": "0.04 eV (36%)"}, "vibrations": "calculated", "desorption": {"log10_prefactor_per_second_at_400_C": 12.9, "log10_rate_constant_per_second": {"r²SCAN+rVV10": [12.9, 12.9, 12.9], "rev-vdW-DF2": ["at once", 13.1, 13.0], "optB88-vdW": [12.8, 12.9, 12.8], "HSE06-D3(BJ)": [12.7, 12.8, 12.8], "ωB97M-V": [12.7, 12.8, 12.8], "spread": [null, 0.3, 0.2]}}}, "fastest_reaction_by_r²SCAN+rVV10_at_400_C": {"equation": "MoO₂Cl* + H₂ → MoHO₂* + HCl", "sort": "transfer of its hydrogen to the fragment's Cl", "lengths_at_its_top_Å": {"H–H, parting": 0.98, "H–Cl, forming": 1.57, "Mo–H, forming": 1.86}, "barrier_eV": {"r²SCAN+rVV10": 1.25, "rev-vdW-DF2": 1.19, "optB88-vdW": 1.25, "HSE06-D3(BJ)": 1.26, "ωB97M-V": 1.45, "spread": "0.26 eV (21%)"}, "top_eV": {"r²SCAN+rVV10": 1.14, "rev-vdW-DF2": 1.1, "optB88-vdW": 1.13, "HSE06-D3(BJ)": 1.13, "ωB97M-V": 1.32, "spread": "0.22 eV (19%)"}, "reaction_energy_with_the_by_product_in_the_gas_eV": {"r²SCAN+rVV10": 1.45, "rev-vdW-DF2": 1.33, "optB88-vdW": 1.4, "HSE06-D3(BJ)": 1.32, "ωB97M-V": 1.21, "spread": "0.24 eV (17%)"}, "desorption_barrier_of_the_by_product_eV": {"r²SCAN+rVV10": 0.41, "rev-vdW-DF2": 0.37, "optB88-vdW": 0.4, "HSE06-D3(BJ)": 0.39, "ωB97M-V": 0.15, "spread": "0.26 eV (63%)"}, "vibrations": "calculated", "log10_prefactor_per_second_at_400_C": 10.5}, "log10_rate_of_the_fastest_reaction_per_site_per_second": {"r²SCAN+rVV10": [-7.9, -5.2, -3.6], "rev-vdW-DF2": [-7.3, -4.9, -3.4], "optB88-vdW": [-7.6, -5.1, -3.5], "HSE06-D3(BJ)": [-7.6, -5.1, -3.5], "ωB97M-V": [-9.5, -6.6, -4.7], "spread": [2.2, 1.7, 1.3]}, "other_reactions": [{"equation": "MoO₂Cl* + H₂ → MoHOCl(OH)*", "r²SCAN+rVV10": {"top_eV": 1.35, "reaction_energy_eV": 0.51}, "notes_on_the_results": {"doubts": ["At 400 °C its product mostly falls back."]}}], "notes_on_the_results": {"doubts": ["D3's coefficients for Mo switch near these structures, by a step of about 0.09 eV for each such atom, so HSE06-D3(BJ)'s values are less sure."]}}}, "comparison": {"about": "These are calculated steps on ideal slabs, and no forecast of whether or where a film grows, even where the methods agree. A rule that we built on such steps called 22 of 50 published cases of selective deposition rightly (44%), where always saying “no selectivity” gets 25. What follows comes from the same states as the rates above. The precursor's uptake is how often an empty site gains it for at least a second. Where the bound molecule stays that long, every collision is assumed to count, less any that a calculated saddle before that state turns back. Otherwise it's the collisions times the chance of its likeliest reaction that leaves its central atom there. It has a range where a product can fall back or carry that atom off, or where the whole molecule, if it ignored its neighbours, would fill most sites but leaves within a second, as the further step that uses that state up takes a second or no time. Where r²SCAN+rVV10 has a by-product leave within that second, its calculated exit is the further step, and gives no range.", "log10_of_the_precursor's_uptake_on_TiN(100)_over_that_on_HfO₂": {"r²SCAN+rVV10": [0.0, 0.0, 0.0], "rev-vdW-DF2": [0.0, 0.0, 0.1], "optB88-vdW": [0.0, 0.0, 0.0], "spread": [0.0, 0.0, 0.1]}, "at_400_C": "By r²SCAN+rVV10, on TiN(100) the precursor binds by 4.9 eV and stays, and is assumed to be taken up at every collision, which is an upper limit, as any barrier on its way in is left out. On HfO₂ the precursor is taken up by reacting (O–H* + MoO₂Cl₂ → O–MoO₂Cl* + HCl), at very roughly 10^4 s⁻¹. On HfO₂ the top is approximate, so the rate is rough. Its calculated uptake is within tenfold on the two by all 3 methods. It's over 1 s⁻¹ on both by all 3 methods."}}